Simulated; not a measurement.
{"formula": "LaScO3", "space_group": "Pnma", "property": "point defect", "of": {"defect": "Zr on Sc's site"}, "method": {"name": "r²SCAN supercell at one k-point, searched from several starting structures in PBEsol, relaxed in VASP, given its energies by single points in our DFT code, corrected for its size, and set against HSE06's band edges", "program": "VASP 6.6.1 for the supercells' structures, with our DFT code for their energies, our DFT code for the band edges and the permittivity, and pydefect 0.10.1 for the correction", "known_error": "Twenty donors' levels were 0.15 eV from measured ones on average, but the seven deeper than 0.1 eV were 0.4 off and the worst 1.4; formation energies were 0.5 eV off for Schottky and Frenkel pairs, nearly all in halides, and a like calculation of neutral oxygen vacancies was 0.8 eV off. All those tests but the oxygen vacancies' had VASP's energies for the supercells, and not our DFT code's. The cells weren't relaxed again in our DFT code, which would usually change the energies only slightly. A capture's relaxation and emission peak are more sensitive to that."}, "notes": ["Charges from +1 to −1 were calculated, in a supercell of 80 atoms whose images lie 11.4 Å apart. There, at one mean-value k-point, away from Γ, VASP relaxed eight defect structures with PBEsol, and then, with r²SCAN, the best at each charge that the defect held. A relaxation stops, often at its first step in the second functional, once it is predicted to gain under 4 meV more in the first or 8 meV in the second, and that gain is counted. One that runs out of steps may have up to 50 meV left. The size correction (after Kumagai and Oba) uses a static permittivity of 29 to 31 by axis.", "The remaining notes are on the crystal's structure and ground state.", "The gap in r²SCAN is typically 20 to 30% too narrow, by our tests."], "caution": "Some of these results are doubtful; see the notes after them.", "structure": {"cell": {"a": 5.796, "b": 8.097, "c": 5.678}, "sites": [["La", "4c", 0.0438, 0.25, 0.4891], ["Sc", "4a", 0, 0, 0], ["O", "4c", 0.4679, 0.25, 0.598], ["O", "8d", 0.2042, 0.5522, 0.7043]], "relaxed_in": "r²SCAN", "starting_structure": "a measured one from the Crystallography Open Database"}, "values": {"host_band_gap_eV": 5.85, "stable_charges": [1, 0], "further_charges_may_be_stable": true, "transition_levels": [{"charges": "+1/0", "above_valence_band_eV": 5.18, "below_conduction_band_eV": 0.67}], "formation_energy_with_fermi_level_at_valence_band_top_eV": {"+1": -4.35, "0": 0.83, "-1": 7.52}, "formation_energy_with_fermi_level_in_mid_gap_eV": -1.43, "growth_for_these_energies": {"favours_the_defect": "most", "chemical_potentials_from_elements_at_0_K_eV": {"Zr": -0.09, "Sc": -1.25}, "in_equilibrium_with": ["solid La₂O₃ from the Materials Project", "solid Zr₃O from the Materials Project", "solid La₂Zr₂O₇ from the Materials Project"]}, "unpaired_electrons": {"+1": 0, "0": 1}, "capture_of_a_carrier": {"charge_before": 0, "captures": "hole", "zero_phonon_line_eV": 5.18, "relaxation_energy_eV": null, "mean_phonon_energy_meV": null, "huang_rhys_factor": null, "classical_barrier_to_nonradiative_capture_eV": null, "emission_peak_if_radiative_eV": null, "emission_width_at_300_K_eV": null}}, "ground_state": {"method": "r²SCAN", "program": "our DFT code", "energy_above_hull_meV_per_atom": 0, "magnetic_order": "none"}, "notes_on_the_results": {"notes": ["Aligned by the mean electrostatic potential, HSE06's valence-band top lies 0.70 eV below r²SCAN's, and its conduction-band bottom 0.62 eV above r²SCAN's, whose gap is 4.53 eV with the supercell's settings. Unless it is said below, a deep level stays put while those edges move, so its depth changes by that edge's shift.", "The formation energies and levels are from single points in our DFT code with r²SCAN, at the same k-point, on the structures that VASP relaxed: the perfect cell's and the defect's at charges of +1, 0 and −1, and also as the trapped electron distorts it. The elements' energies are our DFT code's too, as the chemical potentials are. The structures, the spins, the orbitals that decide which states count and the relaxation that follows a capture are VASP's. So are r²SCAN's own gap and band edges above, and the energy by which the perfect crystal traps a carrier, which therefore compares only roughly with the energies here.", "At a charge of +1, it has 6 O at 2.09 Å, where Sc had 6 O at 2.11 Å. At a charge of 0, with one unpaired electron and 51% of the atoms' spin on one Zr, it has 6 O at 2.14 Å, where Sc had 6 O at 2.11 Å.", "At a charge of 0 the defect can capture a hole from the valence-band top, which frees 5.18 eV. The energy that the atoms then give to phonons is too sensitive to the small forces that were left on the initial structure, so it isn't given, and nor is what follows from it. Any error in HSE06's gap passes into these energies. The hole is taken from its band's edge, though by this method it first traps itself in this crystal, by 0.35 eV, which would lower the zero-phonon line by as much.", "Where Zr has a partly filled d or f shell, its levels are less sure, since r²SCAN misplaces such a shell. Much of the conduction-band bottom lies on La, whose 4f levels r²SCAN misplaces, so the defect's levels are less sure than usual. At a charge of −1 the extra electrons spread widely from each of the search's usual starting structures that settled in PBEsol, whose conduction band lies too low. So four distorted starting structures were relaxed again at a k-point where that band lies 0.11 eV higher. None gave a settled structure with those electrons localised in the gap. A DX centre isn't ruled out.", "O₂ is taken as no richer than at 1000 K and 1 bar, and all else is at 0 K. With the Fermi level less than 4.35 eV above the valence-band top its energy is below zero, so it would form until it had pushed the Fermi level back.", "At a charge of −1, where it isn't stable, the last carriers may be the band's own, which only so small a cell holds near the defect. Only the nearest neighbours are listed, so longer bonds may be left out. HSE06 often makes so wide a gap too narrow, by a few tenths of an eV or, in the widest, by over 2 eV, so levels may lie further from one edge or both than is given, and one just inside the true gap may be missed. The edges' error also passes into the formation energies of charged states, and of those with a shallow or localised carrier."]}, "run_times": {"this_property": ["Our DFT code, r²SCAN single point, 6 runs: from 10 s (20 atoms, 36 k-points) to 2.0 min (80 atoms, 1 k-point, charged cell) on 4 vCPUs, summing to 5.2 min.", "Our DFT code, HSE06 single point with band energies (20 atoms, 24 k-points, bands at 4 k-points): 71 s on 16 vCPUs (AMD EPYC).", "Our DFT code, r²SCAN single point with band energies, 2 runs (20 atoms, 90 k-points): 12 s (bands at 4 k-points) and 50 s (bands at 14 k-points) on 4 vCPUs.", "Our DFT code, r²SCAN DFPT Γ-point phonons, permittivity and Born charges with their ground state (20 atoms, 36 k-points, further k-points of its own for the field's response): 31 s on 16 vCPUs (AMD EPYC).", "pydefect, finite-size charge corrections, 17 runs: 2 to 4 s each on 4 vCPUs (AMD EPYC), summing to 47 s.", "Its runs, timed or not, include those on the perfect crystal, and any on an element, but not those behind its hull of competing phases."]}}